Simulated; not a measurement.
{"formula": "RaPb2S3", "space_group": "Immm", "property": "electric field gradients and quadrupole couplings", "method": {"name": "r²SCAN+rVV10", "program": "dft", "known_error": "In our tests on 74 crystals, 83 quadrupole couplings of various elements lay typically 10% from the measured ones, and within 25% four times in five, though small ones can be far off."}, "notes": ["The gradients are for atoms at rest. Vzz is the tensor's principal value of largest size. A coupling is the size of eQVzz/h, for the isotope's tabulated quadrupole moment Q (Stone, IAEA, INDC(NDS)-0833, 2021). A site's number counts its element's sites in the structure's order.", "Spin–orbit coupling is left out, which can move the gradients at and beside Pb. In our tests it moved some heavy elements' by next to nothing, and Bi's in Bi₂Se₃ by over half.", "We haven't compared a gradient at Ra and Pb with measurement, so the known error doesn't cover it.", "The remaining notes are on the crystal's structure and ground state.", "Nearly all the compounds of Ra from which the hull is built are copies of like elements' compounds, so a missing competing phase is likelier than usual.", "Without spin–orbit coupling, the gap in r²SCAN+rVV10 of a compound of Pb, Bi or Po can be far wider than the real one, as it is in PbTe and Bi₂Te₃.", "With spin–orbit coupling a gap in r²SCAN+rVV10 is usually too narrow, so it needn't be nearer the real one than the gap without."], "caution": "Some of these results are doubtful; see the notes after them.", "values": {"sites": {"Ra": {"Vzz_1e21_V_per_m2": -18.2, "asymmetry": 0.95}, "Pb": {"Vzz_1e21_V_per_m2": 9.55, "asymmetry": 0.06}, "S1": {"Vzz_1e21_V_per_m2": -7.57, "asymmetry": 0.01, "Vzz_axis": "along b (towards a neighbouring Ra)", "isotope": "33S", "quadrupole_coupling_size_MHz": 12.7, "highest_NQR_line_MHz": 6.35}, "S2": {"Vzz_1e21_V_per_m2": 3.77, "asymmetry": 0.14, "Vzz_axis": "along b (towards a neighbouring Pb)", "isotope": "33S", "quadrupole_coupling_size_MHz": 6.33, "highest_NQR_line_MHz": 3.17}}}, "structure": {"cell": {"a": 4.325, "b": 6.194, "c": 13.119}, "sites": [["Ra", "2a", 0, 0, 0], ["Pb", "4i", 0, 0, 0.333], ["S", "2d", 0.5, 0, 0.5], ["S", "4j", 0.5, 0, 0.1809]], "relaxed_in": "r²SCAN+rVV10", "starting_structure": "a guess, made by putting other elements into another crystal's structure, with its cell estimated from like compounds, by learned potentials and a fit to DFT's volumes"}, "ground_state": {"method": "r²SCAN+rVV10", "program": "dft", "energy_above_hull_meV_per_atom": 27, "magnetic_order": "none"}, "notes_on_the_results": {"notes": ["By Löwdin's projections, S1's p orbital along the axis of Vzz holds 1.69 electrons, and the two across it 1.53 each on average; S2's p orbital along the axis of Vzz holds 1.53 electrons, and the two across it 1.60 each on average. These counts move charge from anions to cations, so they compare only between sites with like neighbours, and to about 0.03 electron. In our tests an imbalance of under 0.2 electron followed the gradient poorly.", "Where the asymmetry is near 1, Vzz's sign and axis say little."]}, "run_times": {"this_property": ["r²SCAN+rVV10 single point with electric field gradients (6 atoms, 240 k-points): 48 s on 4 vCPUs (Intel Xeon).", "r²SCAN+rVV10 single point (6 atoms, 240 k-points): 54 s on 4 vCPUs (Intel Xeon).", "Together these used 6.8 vCPU-minutes."]}}